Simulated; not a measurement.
{"formula": "WIr7", "space_group": "Fm-3m", "property": "relaxed structure and formation energy", "method": {"name": "r²SCAN", "program": "dft", "known_error": "On alloys and other crystals with few anions or none in our tests, it missed measured formation enthalpies by 0.05 eV per atom and volumes by 1.5% on average. Its competing phases and elements may have used any of our builds. Put on one zero, their energies agreed within 0.13 meV per atom in nine of ten, but about one magnetic run in fifty ended in another state."}, "notes": ["A learned potential took the relaxation's first steps, and DFT finished it. No distortion of lower symmetry was looked for, except any that an order of spins or orbitals brings, so the crystal may be unstable against one.", "The values with spin–orbit coupling rest on a further run, with no atom moved. All the others leave it out.", "The hull is built from a list of measured and predicted phases of these elements, in the same method. Most of those were relaxed by a learned potential and then loosely by DFT, which in a few left the potential's cell as it was.", "In our tests the cohesive energies of 22 transition metals missed by 0.4 eV per atom on average, and a compound carries its elements' errors in proportion.", "The states at the Fermi level are averaged over about 0.1 eV.", "A label such as Ir1 counts that element's sites, in the structure's order.", "The formation energy is relative to bcc W and fcc Ir.", "Our list of phases has no other structure of this formula, so none was compared."], "values": {"formation_energy_eV_per_atom": -0.148, "energy_above_hull_meV_per_atom": 41, "cohesive_energy_eV_per_atom": 7.38, "band_gap_eV": 0.0, "states_at_fermi_level_per_eV_per_atom": 0.63, "unenhanced_sommerfeld_coefficient_mJ_per_K2_per_mol_of_atoms": 1.48, "density_g_per_cm3": 22.13, "volume_Å3_per_atom": 14.34, "magnetic_order": "none", "formation_energy_with_spin_orbit_eV_per_atom": -0.14, "band_gap_with_spin_orbit_eV": 0.0, "states_at_fermi_level_with_spin_orbit_per_eV_per_atom": 0.62, "dimensions_of_bonding": 3, "is_polar": false, "nearest_neighbours_Å": {"Ir–Ir": 2.73, "W–Ir": 2.73}, "neighbours": {"W": "12 Ir at 2.73 Å [cuboctahedron]", "Ir1": "12 Ir at 2.73 Å [cuboctahedron]", "Ir2": "2 W at 2.73 Å and 10 Ir at 2.73 Å [cuboctahedron]"}, "lowest_mixture_of_other_formulas": [{"formula": "WIr8", "space_group": "I4/mmm", "share_of_atoms": 0.9, "formation_energy_eV_per_atom": -0.169, "structure_is_from": "Alexandria"}, {"formula": "WIr3", "space_group": "P6_3/mmc", "share_of_atoms": 0.1, "formation_energy_eV_per_atom": -0.367, "structure_is_from": "the Materials Project"}], "energy_above_that_mixture_meV_per_atom": 41}, "structure": {"cell": {"a": 7.714}, "sites": [["W", "4a", 0, 0, 0], ["Ir", "4b", 0.5, 0.5, 0.5], ["Ir", "24d", 0, 0.25, 0.25]], "relaxed_in": "r²SCAN", "before_relaxation": {"source": "a calculated one from the Alexandria database", "space_group": "Fm-3m", "cell": {"a": 7.769}, "sites": [["W", "4a", 0, 0, 0], ["Ir", "4b", 0.5, 0.5, 0.5], ["Ir", "24d", 0, 0.25, 0.25]]}}, "notes_on_the_results": {"notes": ["No lower state came from starting with parallel or opposed spins."]}, "run_times": {"relaxation_and_ground_state": ["The learned potential PET-MAD, first guess at the structure, which DFT may not use (8 atoms): 10 s on 4 vCPUs (AMD EPYC).", "r²SCAN single point, 9 runs: from 3 s (8 atoms, 7×7×7 k-mesh, spin-polarised, light settings) to 20 s (16 atoms, 216 k-points, spin-polarised, light settings) on 4 vCPUs, summing to 70 s.", "r²SCAN single point (16 atoms, 256 k-points, spin-polarised, light settings): 12 s on 16 vCPUs (Intel Xeon).", "r²SCAN relaxation (8 atoms, 7×7×7 k-mesh, 4 steps): 6 s on 4 vCPUs (Intel Xeon 6975P-C).", "r²SCAN single point with band energies (8 atoms, 7×7×7 k-mesh, bands at 72 k-points): 13 s on 4 vCPUs (Intel Xeon Platinum 8488C).", "r²SCAN single point with density of states (8 atoms, 6×6×6 k-mesh, 12×12×12 k-mesh for the density of states): 6 s on 4 vCPUs (Intel Xeon 6975P-C).", "r²SCAN+SOC single point with density of states (8 atoms, 6×6×6 k-mesh, 12×12×12 k-mesh for the density of states): 30 s on 4 vCPUs (Intel Xeon Platinum 8259CL).", "Together these used 12 vCPU-minutes."]}}